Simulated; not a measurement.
{"material": "amorphous SiO₂/largely crystalline HfO₂ with an oxide layer of 50% Ba and 50% W", "family": "dipole layers between amorphous silica and largely crystalline hafnia", "design": {"dopant": "Ba", "codopant": "W", "share": 50}, "added_cations_1e14_per_cm2": {"Ba": 3.63, "W": 3.63}, "method": "Learned potentials made this structure. NEP89 quenched the two films, and PET-MAD relaxed them, and then, with every mass set to 25 u, melted the middle of the stack at 5000 K, held it at 3200 K for 4.5 ps, cooled it to 1400 K in 9 ps and then to 100 K, and relaxed it. r²SCAN at 500 eV (PAW, Γ point, dipole correction) then relaxed it for up to 12 steps, towards 0.12 eV/Å. Atoms tagged 0 stayed where the potentials put them, and those tagged 2 moved as one body. The undoped stacks' and crystalline oxides' values were calculated beforehand in the DFT code, with the same PAW files. A threshold shift is the vacuum step of a blank, which is the same stack with a layer of HfO₂, less this stack's.", "check_against_measurements": "This method missed its check: for six elements, differences between mean shifts were 0.32 V off, where 0.25 was allowed and predicting no change gives 0.44. That supports a large change's direction, and not its size. The other quantities are unchecked. No measured shift was compared for Ba. No measured shift was compared for W.", "limits": "There is no silicon channel, gate metal or fixed charge, and the layer was put at the interface by hand. The potentials have no explicit long-range electrostatics. PET-MAD's energies favour large dipoles more than r²SCAN's do, so it probably exaggerates differences between layers. The slab's free faces can set its gap. The melt's height is fixed by an assumed volume for each oxide, which the added thickness mostly repeats.", "note": "This is one small glass. Its step scatters from glass to glass by 0.6 to 1.2 V, depending on the layer, so only the mean of many is a prediction. A state's shares are as the DFT code divides it among the atoms, and another division would give other shares.", "zero_of_the_shifts": "The blank only adds HfO₂ to HfO₂, which should shift nothing, yet its vacuum step lies 0.26 ± 0.05 V from that of the stack with no layer, for an unknown cause. So the zero of these shifts is unsure by about that much, and those from the blank were mostly more negative than the measured ones.", "threshold_shift_of_all_cells_V": {"mean": -0.804, "standard_error": 0.086, "cells": 128, "mean_from_the_stack_with_no_layer": -0.54}, "r2SCAN": {"vacuum_step_hafnia_less_silica_eV": -1.377, "slab_gap_eV": 3.766, "highest_filled_state_shares": {"O": 0.94, "Si": 0.04, "Hf": 0.0, "W": 0.0, "Ba": 0.01}, "lowest_empty_state_shares": {"O": 0.41, "Si": 0.01, "Hf": 0.06, "W": 0.51, "Ba": 0.02}, "threshold_shift_V": 0.026, "largest_force_left_eV_per_angstrom": 0.058, "dopants": {"Ba": {"effective_coordination_number": 6.05, "oxygen_bond_angstrom": 2.73, "share_of_its_oxygens_on_Si": 0.26, "share_of_its_oxygens_on_Hf": 0.43}, "W": {"effective_coordination_number": 4.02, "oxygen_bond_angstrom": 1.797, "share_of_its_oxygens_on_Si": 0.06, "share_of_its_oxygens_on_Hf": 0.38}}, "Si_O_Si_bridges": 46, "oxygens_on_one_Si": 4, "O_O_bonds": 0}, "structure_from_the_learned_potentials": {"cell_angstrom": [10.5, 10.5, 30.0], "elements": "O O O O Si O O Si O Si O Si O O O O O Si Si O O Si Si Si O Si O O O Si O O O Si Si O O O Si O Si O O Si O Si O O Si O O O O O Si O O O O O O Si O Si Si O O O Si O O Si O O Hf O O O O O Hf O Hf Hf O O O Hf Hf O Hf Hf O O Hf Hf O O O O O O O O O Hf O O Hf Hf O O O O O O O Hf O O O Hf Hf Hf O Hf Hf O O O Hf O O O Hf O O O Hf O Hf O Hf O W O O O Ba O O O Ba W O O O O O O W Ba Ba O O O W O", "tags": "111010101100111010101010011111110101000001110000000000011001110011110001112212122212112122222111111122121221212212112121112111222212211221112122111111111111111111111111", "positions_angstrom": [[0.672, 1.959, 14.426], [7.847, 8.266, 9.814], [10.069, 2.256, 12.064], [5.884, 2.443, 5.513], [0.933, 1.743, 12.86], [0.564, 1.267, 5.428], [4.812, 1.642, 12.039], [8.22, 1.629, 8.313], [8.848, 6.014, 9.271], [3.69, 5.404, 10.504], [4.979, 0.571, 7.279], [3.121, 4.092, 7.696], [6.902, 10.2, 11.609], [0.785, 9.557, 9.82], [1.088, 6.998, 9.614], [8.508, 2.124, 5.274], [9.395, 9.607, 11.553], [9.2, 8.319, 5.89], [1.585, 8.413, 8.992], [8.0, 7.351, 5.284], [5.43, 0.788, 9.849], [5.835, 0.018, 8.532], [7.93, 8.957, 11.3], [1.862, 1.843, 8.79], [3.276, 1.653, 5.644], [4.444, 7.842, 9.044], [8.509, 1.943, 9.873], [3.16, 4.94, 9.063], [10.235, 6.029, 11.62], [1.107, 6.726, 11.206], [10.146, 4.018, 10.067], [2.514, 5.957, 11.511], [7.012, 6.582, 7.562], [9.172, 5.214, 10.64], [3.934, 6.487, 6.183], [3.116, 8.665, 9.415], [9.583, 1.3, 7.51], [5.411, 6.386, 5.489], [4.66, 1.943, 6.463], [0.157, 7.94, 5.241], [6.974, 6.236, 5.96], [1.152, 0.189, 12.368], [3.074, 2.027, 9.891], [9.932, 2.492, 10.454], [1.915, 0.639, 7.699], [9.534, 1.0, 5.907], [1.792, 3.168, 7.828], [2.84, 7.321, 5.324], [8.152, 7.243, 8.522], [7.395, 0.229, 8.125], [2.162, 9.77, 5.438], [4.149, 7.168, 7.625], [7.429, 4.682, 5.642], [3.195, 5.057, 6.408], [1.643, 8.293, 5.821], [2.291, 2.544, 12.374], [4.699, 6.663, 10.18], [9.048, 9.944, 5.639], [7.467, 2.858, 7.555], [7.945, 4.692, 11.459], [4.229, 4.053, 11.262], [5.33, 0.176, 11.365], [4.41, 3.12, 7.552], [1.981, 0.748, 6.053], [3.586, 2.528, 11.366], [0.593, 1.653, 9.743], [5.602, 8.928, 8.771], [8.438, 3.13, 15.394], [7.337, 3.072, 5.947], [9.196, 7.953, 7.493], [1.437, 8.235, 7.418], [0.492, 9.55, 11.423], [4.846, 5.552, 17.754], [0.552, 3.536, 21.001], [2.279, 0.516, 24.331], [0.527, 6.914, 24.755], [8.407, 1.299, 17.654], [2.283, 9.762, 22.747], [3.672, 7.698, 16.698], [5.78, 9.77, 22.743], [9.278, 0.517, 24.329], [5.78, 7.243, 22.944], [9.088, 9.73, 20.568], [5.779, 0.519, 24.327], [9.407, 9.038, 18.701], [4.382, 0.28, 20.194], [5.779, 1.993, 22.937], [3.868, 2.068, 19.486], [7.53, 8.356, 23.227], [7.53, 4.474, 24.7], [5.779, 5.769, 24.332], [0.531, 3.102, 23.229], [4.031, 4.473, 24.704], [0.568, 2.372, 17.32], [8.222, 9.765, 17.138], [9.709, 1.84, 15.928], [9.608, 7.408, 14.316], [7.372, 5.596, 20.243], [0.56, 7.794, 16.935], [9.174, 3.521, 19.091], [0.529, 4.472, 24.7], [9.28, 7.238, 22.934], [2.437, 8.515, 19.049], [7.532, 6.916, 24.754], [7.563, 8.476, 21.139], [7.53, 3.106, 23.226], [2.279, 7.235, 22.941], [0.492, 8.842, 20.871], [4.028, 8.354, 23.231], [9.314, 5.008, 20.484], [7.53, 9.724, 24.702], [0.528, 9.722, 24.698], [2.355, 3.481, 19.072], [2.28, 1.985, 22.939], [1.974, 1.019, 19.824], [3.998, 8.498, 21.219], [4.027, 6.915, 24.759], [5.796, 4.538, 20.634], [9.281, 1.988, 22.939], [4.168, 5.756, 20.392], [3.98, 3.257, 21.12], [7.74, 2.026, 19.463], [4.029, 3.105, 23.229], [2.33, 4.912, 20.561], [9.24, 10.39, 15.653], [2.486, 9.709, 20.585], [2.279, 5.765, 24.332], [5.779, 4.521, 22.745], [4.029, 1.665, 24.755], [4.031, 9.723, 24.704], [0.498, 2.35, 19.316], [7.528, 1.666, 24.752], [9.277, 9.766, 22.744], [0.688, 6.115, 20.722], [5.757, 9.257, 20.533], [9.28, 4.515, 22.743], [0.529, 1.663, 24.758], [5.297, 8.089, 18.958], [0.554, 7.458, 19.062], [9.543, 6.184, 18.85], [9.279, 5.768, 24.326], [7.503, 3.168, 21.159], [0.53, 8.351, 23.226], [2.282, 4.514, 22.748], [0.301, 6.755, 15.503], [3.874, 1.69, 17.445], [7.765, 7.843, 12.486], [9.582, 1.134, 20.206], [3.51, 8.372, 13.703], [4.35, 9.524, 11.738], [5.509, 2.295, 15.27], [3.824, 0.077, 15.09], [7.128, 3.252, 13.173], [7.514, 7.545, 14.35], [7.023, 5.874, 14.501], [1.178, 8.165, 12.003], [7.914, 7.916, 16.179], [10.309, 5.194, 16.136], [6.222, 10.336, 16.794], [7.197, 0.11, 19.842], [4.911, 0.914, 16.152], [2.393, 3.988, 16.42], [7.711, 5.141, 17.125], [1.863, 6.392, 14.764], [6.051, 8.49, 14.387], [5.828, 2.938, 19.182], [3.937, 7.005, 18.25], [2.218, 6.088, 18.596]]}, "structure_after_r2SCAN": {"cell_angstrom": [10.5, 10.5, 30.0], "elements": "O O O O Si O O Si O Si O Si O O O O O Si Si O O Si Si Si O Si O O O Si O O O Si Si O O O Si O Si O O Si O Si O O Si O O O O O Si O O O O O O Si O Si Si O O O Si O O Si O O Hf O O O O O Hf O Hf Hf O O O Hf Hf O Hf Hf O O Hf Hf O O O O O O O O O Hf O O Hf Hf O O O O O O O Hf O O O Hf Hf Hf O Hf Hf O O O Hf O O O Hf O O O Hf O Hf O Hf O W O O O Ba O O O Ba W O O O O O O W Ba Ba O O O W O", "tags": "111010101100111010101010011111110101000001110000000000011001110011110001112212122212112122222111111122121221212212112121112111222212211221112122111111111111111111111111", "positions_angstrom": [[0.672, 1.845, 14.35], [7.818, 8.3, 9.758], [10.068, 2.258, 12.025], [5.884, 2.443, 5.513], [0.925, 1.693, 12.781], [0.564, 1.267, 5.428], [4.765, 1.596, 12.023], [8.22, 1.629, 8.313], [8.869, 6.04, 9.278], [3.705, 5.388, 10.491], [4.979, 0.571, 7.279], [3.121, 4.092, 7.696], [6.873, 10.182, 11.618], [0.706, 9.496, 9.784], [1.061, 6.94, 9.592], [8.508, 2.124, 5.274], [9.344, 9.566, 11.572], [9.2, 8.319, 5.89], [1.549, 8.365, 8.989], [8.0, 7.351, 5.284], [5.448, 0.798, 9.851], [5.835, 0.018, 8.532], [7.88, 8.934, 11.263], [1.862, 1.843, 8.79], [3.276, 1.653, 5.644], [4.425, 7.834, 9.053], [8.501, 1.923, 9.875], [3.154, 4.932, 9.064], [10.26, 5.912, 11.609], [1.091, 6.667, 11.181], [10.141, 3.99, 9.975], [2.529, 5.953, 11.491], [7.012, 6.582, 7.562], [9.178, 5.17, 10.599], [3.934, 6.487, 6.183], [3.072, 8.605, 9.444], [9.583, 1.3, 7.51], [5.411, 6.386, 5.489], [4.66, 1.943, 6.463], [0.157, 7.94, 5.241], [6.974, 6.236, 5.96], [1.133, 0.156, 12.268], [3.083, 2.011, 9.873], [9.93, 2.481, 10.418], [1.915, 0.639, 7.699], [9.534, 1.0, 5.907], [1.792, 3.168, 7.828], [2.84, 7.321, 5.324], [8.152, 7.243, 8.522], [7.395, 0.229, 8.125], [2.162, 9.77, 5.438], [4.149, 7.168, 7.625], [7.429, 4.682, 5.642], [3.195, 5.057, 6.408], [1.643, 8.293, 5.821], [2.274, 2.532, 12.344], [4.719, 6.641, 10.171], [9.048, 9.944, 5.639], [7.467, 2.858, 7.555], [7.943, 4.626, 11.379], [4.228, 4.03, 11.256], [5.298, 0.138, 11.345], [4.41, 3.12, 7.552], [1.981, 0.748, 6.053], [3.573, 2.506, 11.346], [0.598, 1.628, 9.739], [5.558, 8.94, 8.78], [8.327, 2.9, 15.145], [7.337, 3.072, 5.947], [9.196, 7.953, 7.493], [1.437, 8.235, 7.418], [0.433, 9.5, 11.386], [4.748, 5.279, 17.471], [0.411, 3.28, 20.7], [2.142, 0.252, 24.005], [0.389, 6.651, 24.429], [8.293, 1.057, 17.364], [2.145, 9.499, 22.421], [3.542, 7.395, 16.377], [5.642, 9.506, 22.418], [9.141, 0.254, 24.003], [5.642, 6.98, 22.618], [8.954, 9.461, 20.251], [5.642, 0.256, 24.002], [9.309, 8.782, 18.39], [4.245, 0.011, 19.87], [5.642, 1.73, 22.612], [3.709, 1.795, 19.168], [7.393, 8.093, 22.901], [7.392, 4.211, 24.374], [5.641, 5.506, 24.006], [0.393, 2.839, 22.903], [3.893, 4.21, 24.378], [0.407, 2.087, 17.07], [8.07, 9.524, 16.882], [9.553, 1.573, 15.688], [9.429, 7.162, 14.112], [7.237, 5.322, 19.945], [0.476, 7.534, 16.64], [9.028, 3.259, 18.798], [0.392, 4.209, 24.374], [9.142, 6.974, 22.608], [2.316, 8.232, 18.741], [7.395, 6.653, 24.428], [7.421, 8.223, 20.816], [7.393, 2.843, 22.9], [2.142, 6.972, 22.615], [0.361, 8.572, 20.555], [3.891, 8.091, 22.905], [9.188, 4.744, 20.179], [7.392, 9.461, 24.376], [0.39, 9.458, 24.372], [2.202, 3.206, 18.763], [2.142, 1.722, 22.614], [1.838, 0.74, 19.514], [3.871, 8.23, 20.897], [3.89, 6.652, 24.433], [5.655, 4.264, 20.305], [9.143, 1.725, 22.614], [4.031, 5.487, 20.077], [3.846, 2.988, 20.797], [7.59, 1.76, 19.153], [3.891, 2.842, 22.903], [2.198, 4.643, 20.24], [9.058, 10.127, 15.36], [2.362, 9.435, 20.266], [2.141, 5.502, 24.007], [5.641, 4.258, 22.42], [3.891, 1.402, 24.429], [3.893, 9.46, 24.378], [0.355, 2.069, 19.045], [7.391, 1.403, 24.427], [9.139, 9.502, 22.418], [0.565, 5.854, 20.415], [5.62, 8.986, 20.19], [9.143, 4.252, 22.417], [0.392, 1.4, 24.432], [5.159, 7.821, 18.625], [0.428, 7.198, 18.758], [9.413, 5.929, 18.55], [9.142, 5.505, 24.001], [7.344, 2.884, 20.844], [0.393, 8.088, 22.9], [2.144, 4.251, 22.422], [0.182, 6.49, 15.225], [3.718, 1.442, 17.136], [7.658, 7.733, 12.332], [9.423, 0.866, 19.92], [3.456, 8.115, 13.543], [4.325, 9.473, 11.669], [5.417, 2.08, 15.001], [3.705, -0.122, 14.778], [7.042, 3.085, 12.963], [7.364, 7.339, 14.172], [6.794, 5.683, 14.254], [1.108, 8.112, 11.969], [7.762, 7.65, 16.0], [10.214, 4.93, 15.875], [6.079, 10.115, 16.527], [7.075, -0.192, 19.443], [4.79, 0.697, 15.856], [2.185, 3.636, 16.053], [7.577, 4.888, 16.87], [1.717, 6.146, 14.424], [5.948, 8.35, 14.218], [5.683, 2.667, 18.861], [3.802, 6.713, 17.939], [2.094, 5.804, 18.286]]}, "run_times": ["melt and quench of 2 cells with the learned potential PET-MAD, 64 runs (168 atoms): 2,217 to 6,016 s each on 4 vCPUs (AMD EPYC, Intel Xeon).", "r²SCAN relaxation, 128 runs (168 atoms): 144 to 1,282 s each on 16 vCPUs (AMD EPYC, Intel Xeon).", "HSE06 single point, 4 runs (168 atoms): 447 to 1,241 s each on 16 vCPUs (AMD EPYC, Intel Xeon)."]}